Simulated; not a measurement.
{"formula": "Y2CdF8", "space_group": "C2/m", "property": "relaxed structure and formation energy", "method": {"name": "r²SCAN", "program": "dft", "known_error": "On oxides and halides in our tests, it missed measured formation enthalpies by 0.07 eV per atom and volumes by 1% on average. Its competing phases and elements may have used any of our builds. Put on one zero, their energies agreed within 0.13 meV per atom in nine of ten, but about one magnetic run in fifty ended in another state."}, "notes": ["A learned potential took the relaxation's first steps, and DFT finished it. No distortion of lower symmetry was looked for, except any that an order of spins or orbitals brings, so the crystal may be unstable against one.", "The hull is built from a list of measured and predicted phases of these elements, in the same method. Most of those were relaxed by a learned potential and then loosely by DFT, which in a few left the potential's cell as it was.", "In our tests the cohesive energies of 22 transition metals missed by 0.4 eV per atom on average, and a compound carries its elements' errors in proportion.", "A label such as F1 counts that element's sites, in the structure's order.", "The formation energy is relative to hcp Y (ferromagnetic in r²SCAN, unlike the real metal; the moments lower that metal by about 40 meV per Y atom), hcp Cd and F₂ molecules.", "Our list of phases has no other structure of this formula, so none was compared.", "The gap of a halide in r²SCAN is typically 25 to 35% too narrow, by our tests."], "values": {"formation_energy_eV_per_atom": -3.913, "energy_above_hull_meV_per_atom": 30, "cohesive_energy_eV_per_atom": 5.4, "band_gap_eV": 6.05, "gap_is_direct": false, "least_direct_gap_eV": 6.13, "density_g_per_cm3": 5.51, "volume_Å3_per_atom": 12.11, "magnetic_order": "none", "dimensions_of_bonding": 3, "is_polar": false, "nearest_neighbours_Å": {"Y–F": 2.22, "Cd–F": 2.27}, "neighbours": {"Y": "9 F at 2.22 to 2.40 Å", "Cd": "8 F (4 at 2.27, 2 at 2.36 and 2 at 2.63 Å) [CdF₈ cube]", "F1": "2 Y at 2.30 Å and 1 Cd at 2.36 Å", "F2": "3 Y (1 at 2.31 and 2 at 2.36 Å) and 1 Cd at 2.63 Å", "F3": "3 Y (1 at 2.22 and 2 at 2.40 Å)", "F4": "1 Y at 2.25 Å and 2 Cd at 2.27 Å"}, "shortest_distances_of_other_pairs_Å": {"Y–Y": 3.65, "Cd–Cd": 3.65, "Y–Cd": 3.93}, "lowest_mixture_of_other_formulas": [{"formula": "YF3", "space_group": "Pnma", "share_of_atoms": 0.727, "formation_energy_eV_per_atom": -4.486, "structure_is_from": "the Materials Project"}, {"formula": "CdF2", "space_group": "Fm-3m", "share_of_atoms": 0.273, "formation_energy_eV_per_atom": -2.495, "structure_is_from": "the Materials Project"}], "energy_above_that_mixture_meV_per_atom": 30}, "structure": {"cell": {"a": 14.285, "b": 3.646, "c": 5.433, "beta": 109.66}, "sites": [["Y", "4i", 0.3242, 0, 0.3155], ["Cd", "2a", 0, 0, 0], ["F", "4i", 0.0965, 0, 0.4481], ["F", "4i", 0.1786, 0, 0.9625], ["F", "4i", 0.2843, 0, 0.6761], ["F", "4i", 0.4601, 0, 0.1937]], "relaxed_in": "r²SCAN", "before_relaxation": {"source": "a calculated one from the Alexandria database", "space_group": "C2/m", "cell": {"a": 14.836, "b": 3.663, "c": 5.504, "beta": 109.13}, "sites": [["Y", "4i", 0.3225, 0, 0.3127], ["Cd", "2a", 0, 0, 0], ["F", "4i", 0.0977, 0, 0.4497], ["F", "4i", 0.1813, 0, 0.9629], ["F", "4i", 0.282, 0, 0.6711], ["F", "4i", 0.4554, 0, 0.1853]]}}, "notes_on_the_results": {"notes": ["Through its 9 F, Y shares faces with 2 Y, edges with 4 Y and 2 Cd, and corners with 3 Cd. Through its 8 F, Cd shares edges with 4 Y and 2 Cd, and corners with 6 Y.", "No moments survive from a start with parallel spins.", "The band gap is indirect, from a point near k = (0.94, 0.07, −0.48) to Γ. The least direct gap lies at Γ. Here k is in the reciprocal axes of the conventional cell."]}, "run_times": {"relaxation_and_ground_state": ["The learned potential PET-MAD, first guess at the structure, which DFT may not use (11 atoms): 12 s on 4 vCPUs (AMD EPYC).", "r²SCAN single point, 2 runs (11 atoms): 16 s (336 k-points) and 21 s (72 k-points, spin-polarised) on 4 vCPUs (Intel Xeon).", "r²SCAN relaxation (11 atoms, 72 k-points, 6 steps): 19 s on 4 vCPUs (Intel Xeon).", "r²SCAN single point with band energies (11 atoms, 80 k-points, bands at 147 k-points): 7 s on 16 vCPUs (Intel Xeon).", "r²SCAN single point with band energies, 2 runs (11 atoms, 80 k-points): 9 s (bands at 25 k-points) and 9 s (bands at 15 k-points) on 4 vCPUs (Intel Xeon).", "Together these used 7.6 vCPU-minutes."]}}